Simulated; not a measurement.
{"formula": "NiRhAs6", "space_group": "C2/m", "property": "plasma frequency and Fermi velocity", "method": {"name": "r²SCAN", "program": "The DFT code and BoltzTraP2 26.3.1", "known_error": "In our tests on 28 metals, its plasma frequencies missed the measured ones by 13% in the median and were mostly too high, most of all in the magnets Fe and FeSn, at 1.7 and 2.6 times the measured."}, "notes": ["BoltzTraP2 interpolated the bands from 518 irreducible k-points. The sums over the Fermi surface are at 300 K, without spin–orbit coupling. The plasma frequency is Drude's, unscreened. All electrons are taken to have one mean free path λ, which isn't calculated. Correlations that make electrons heavier are left out."], "values": {"plasma_frequency_eV": 2.27, "rms_fermi_velocity_1e5_m_per_s": 3.02, "resistivity_times_mean_free_path_1e-16_ohm_m2": 31.7, "lowest_plasma_frequency_eV": 2.02, "highest_plasma_frequency_eV": 2.4, "resistivity_times_mean_free_path_along_best_axis_1e-16_ohm_m2": 26.7, "resistivity_times_mean_free_path_along_worst_axis_1e-16_ohm_m2": 41.5}, "structure": {"cell": {"a": 11.905, "b": 8.427, "c": 8.422, "beta": 134.94}, "sites": [["Ni", "4e", 0.25, 0.25, 0], ["Rh", "4f", 0.25, 0.25, 0.5], ["As", "4i", 0.149, 0, 0.2931], ["As", "4i", 0.1546, 0, 0.0039], ["As", "8j", 0.0041, 0.3526, 0.8519], ["As", "8j", 0.1478, 0.1524, 0.6522]], "relaxed_in": "r²SCAN", "starting_structure": "a calculated one from the Alexandria database"}, "ground_state": {"method": "r²SCAN", "program": "dft", "energy_above_hull_meV_per_atom": 31, "magnetic_order": "none"}, "notes_on_the_results": {"notes": ["The plasma frequency is 2.40 eV at 22° from a, 2.38 along b and 2.02 at 22° from the normal to the ab plane, with a root mean square of 2.27. On their own k-mesh, these sums have 0.40 states per eV and atom at the Fermi level.", "The resistivity times λ is 26.7 × 10⁻¹⁶ Ω m² along b, 30.3 at 22° from the normal to the bc plane and 41.5 at 22° from c, with a harmonic mean of 31.7."]}, "run_times": {"this_property": ["r²SCAN single point with band energies, 5 runs (16 atoms, 180 k-points): from 21 s (bands at 78 k-points) to 47 s (bands at 518 k-points) on 16 vCPUs (AMD EPYC), summing to 2.3 min.", "BoltzTraP2, band interpolation and Boltzmann transport, 3 runs (16 atoms): from 3 s (5 bands, 78 irreducible k-points) to 3 s (5 bands, 518 irreducible k-points) on 4 vCPUs (Intel Xeon), summing to 9 s.", "Together these used 38 vCPU-minutes."]}}